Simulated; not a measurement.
{"formula": "BaClF", "space_group": "P4/nmm", "property": "sound speeds, the Debye temperature, and rough estimates of the thermal conductivity", "method": {"name": "Christoffel's equation for sound, starting from the crystal as relaxed in r²SCAN+D4", "program": "dft", "run_in": "r²SCAN+D4", "by_quantity": ["Debye temperature, longitudinal speed of sound, transverse speed of sound: r²SCAN+D4, from the elastic constants"], "in_general": "The elastic constants, from strained cells in the ground state's own method, give the speeds and the Debye temperature. Cahill's model gives the conductivity of a glass, and Slack's formula a rough one for the crystal, with no scattering calculated and the anharmonicity guessed from Poisson's ratio. In our test on 51 measured crystals, with r²SCAN's elastic constants, Slack's was typically off by a factor of 2.6, either way. The ground state's own program gives the stresses. Our own scripts fit the elastic constants to them, and apply the published formulas."}, "values": {"longitudinal_sound_speed_of_a_polycrystal_in_km/s": 4.09, "shear_sound_speed_of_a_polycrystal_in_km/s": 2.16, "Debye_mean_of_the_sound_speeds_in_km/s": 2.41, "highest_sound_speed_in_any_direction_in_km/s": 4.16, "lowest_sound_speed_in_any_direction_in_km/s": 1.93, "acoustic_impedance_of_a_polycrystal_in_MRayl": 18.7, "Debye_temperature_from_the_elastic_constants_in_K": 252, "least_lattice_thermal_conductivity_at_300_K_by_Cahill's_model_in_W/(m_K)": 0.55, "lattice_thermal_conductivity_at_300_K_by_Slack's_formula_in_W/(m_K)": 2.8}, "structure": {"origin_choice": 2, "cell": {"a": 4.391, "c": 7.221}, "sites": [["Ba", "2c", 0.25, 0.25, 0.2043], ["Cl", "2c", 0.25, 0.25, 0.6493], ["F", "2a", 0.75, 0.25, 0]], "relaxed_in": "r²SCAN+D4", "starting_structure": "a measured one from the Crystallography Open Database"}, "notes_on_the_results": {"notes": ["Sound, from the elastic constants by the DFT code's r²SCAN+D4: in a polycrystal 4.09 km/s lengthwise and 2.16 in shear, from a bulk modulus of 47.9 GPa, a shear modulus of 21.3 GPa and a density of 4.57 g/cm³. Its acoustic impedance is 18.7 MRayl.", "The three waves' speeds in km/s are 4.15, 2.36 and 2.17 along a; 3.83, 2.17 and 2.17 along c. Over all directions they range from 1.93 to 4.16.", "Debye temperature: 252 K, from a mean speed of 2.41 km/s, which is over the single crystal's directions and weights the slowest waves most.", "Cahill's model gives 0.55 W/(m K) at 300 K for the conductivity that its lattice would have as a glass, which is roughly the least that it could have.", "Slack's formula gives 2.8 W/(m K) at 300 K, for 6 atoms in the primitive cell and a Grüneisen parameter of 1.81, which is only guessed from Poisson's ratio, 0.31. No scattering of phonons was calculated.", "A scan of these strained cells with the program dftd4 found no sharp step in D4."]}, "run_times": {"this_calculation": ["r²SCAN+D4 relaxation in a fixed cell for the elastic constants, 5 runs (6 atoms, 128 k-points): from 4 s (1 step) to 28 s (4 steps) on 4 vCPUs, summing to 97 s.", "dftd4, D4 dispersion coefficients under strain (6 atoms): 1 s on 4 vCPUs (AMD EPYC).", "Together these used 6.5 vCPU-minutes."]}}